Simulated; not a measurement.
{"formula": "Ti3GeC2", "space_group": "P6_3/mmc", "property": "the optical frequencies, with the atoms that move in each", "method": {"name": "lattice dynamics at Γ, starting from the crystal as relaxed in rVV10", "program": "VASP 6.6.1", "run_in": "rVV10", "as_run": ["VASP calculated the vibrations at Γ from displacements in rVV10, for the relaxed crystal."], "in_general": "The harmonic frequencies at the zone centre of the primitive cell are calculated in the ground state's own method and magnetic order, for a metal or an insulator. They leave out the longitudinal shift, anharmonicity and the rest of the zone, so they can't show that a crystal is stable. Against 15 or more crystals' measurements, r²SCAN's and HSE06's highest frequency was typically 2 or 3% off, more if soft. Our DFT code gives the force constants, or VASP the forces on displaced atoms, from which our own scripts take them. The scripts impose the crystal's symmetry and the acoustic sum rule, and find the modes."}, "notes": ["VASP calculated the vibrations at Γ from displacements in rVV10, for the relaxed crystal."], "values": {"lowest_optical_vibration_at_Γ_in_cm⁻¹": 80, "highest_vibration_at_Γ_without_the_longitudinal_shift_in_cm⁻¹": 643}, "structure": {"cell": {"a": 3.116, "c": 17.942}, "sites": [["Ti", "2a", 0, 0, 0], ["Ti", "4f", "1/3", "2/3", 0.1324], ["Ge", "2b", 0, 0, 0.25], ["C", "4f", "1/3", "2/3", 0.5719]], "relaxed_in": "rVV10", "starting_structure": "a calculated one from the Materials Project"}, "notes_on_the_results": {"notes": ["Optical vibrations at Γ in cm⁻¹, each with the element that has the largest share of its kinetic energy: 80 (×2, 86% Ti), 86 (×2, 89% Ge), 117 (×2, 69% Ge), 126 (87% Ti), 150 (74% Ge), 176 (×2, 93% Ti), 176 (×2, 83% Ti), 232 (66% Ge), 261 (×2, 99% Ti), 263 (×2, 100% Ti), 264 (94% Ti), 291 (71% Ti), 382 (97% Ti), 390 (92% Ti), 536 (84% C), 541 (83% C), 594 (×2, 93% C), 594 (×2, 86% C), 595 (×2, 86% C), 596 (×2, 93% C), 636 (95% C), 643 (94% C).", "Each element's frequency in cm⁻¹, if one of its atoms moved in every primitive cell, all in step, with the other atoms held, as a root mean square over sites and directions: Ti 268, Ge 141 and C 564. That leaves out the forces between an atom and its own copies, the nearest 3.1 Å away, so an atom that moved alone could be far faster. The root mean square of all the frequencies at Γ, with the three acoustic ones as zero, is 381 cm⁻¹."]}, "run_times": {"this_calculation": ["VASP, rVV10 forces in one displaced cell for Γ phonons, 7 runs (12 atoms, 768 k-points): 5.0 to 10 min each on 16 vCPUs (AMD EPYC), summing to 53 min."]}}